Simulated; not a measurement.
{"film": "amorphous In–Ga oxide (In:Ga = 1:5)", "defect": "one added H", "method": "Plane-wave PAW DFT in VASP 6.6.1, with the potentials In_d, Ga_d_GW, Zn, O and H, at 450 eV, in a periodic amorphous cell of about 72 metal atoms, made self-consistent at the one k-point (¼, ¼, ¼). Each run begins with a rough one in PBEsol, which in a charged cell gives a BRMIX warning, as it starts from neutral atoms. Every run is a single point at a structure that r²SCAN relaxed in our DFT code, in a cell that a learned potential had quenched. A defect's structure is a minimum from a search about one site. It needn't be the lowest there, nor its charge the stable one. The cell has one defect for about 100 O, and a uniform background cancels any charge. Its O are matched to the perfect film's by the least movement, which also names any vacant site, and a distance from the defect is from the nearest of that site and its H. r²SCAN and LAK are meta-GGAs, and HSE06 is a screened hybrid. A quadrupole coupling, as NMR sees it, is C_Q = eQV_zz/h, where V_zz is the largest principal value in size of the electric field gradient at the nucleus, with the atoms at rest and no spin. η is that tensor's asymmetry, from 0 to 1, and near 1 the sign of C_Q means little. Q is 2.85783 for ²H, −25.58 for ¹⁷O, 772 for ¹¹⁵In, 107 for ⁷¹Ga and 122 for ⁶⁷Zn, in mb (Pyykkö, Mol. Phys. 116, 1328, 2018), the last good to 8%. The cores are frozen, so their polarisation is left out. The atoms described are any H, any hydroxyl's O, the nearest metal to any H on metal and, where electrons are trapped, the nearby metal or pair of metals whose spheres gain most s electrons in r²SCAN. Beside an H, those must also match the metals that hold the electrons in our DFT code. If that leaves no O or no metal, the most changed one is added, which is that within 4 Å whose 1s level the defect moves most, up or down. In, Ga and Zn count as bonded to O within 2.65, 2.35 and 2.5 Å, and to H within 2.45, 2.2 and 2.25, and H to O within 1.3.", "film's_making": "The film is modelled by 8 cubic, periodic and stoichiometric cells of 180 atoms, with no surface and no hydrogen of their own. A learned potential cooled each from a melt, at 10 K/ps from 1,900 to 700 K, at no pressure. r²SCAN relaxed the cells to zero pressure, though a cube keeps a shear stress of about 1 GPa, and aged them: it put a vacancy (neutral, and +2) or a proton at each O, or a hydride beside each metal atom, relaxed, undid that and relaxed again, and kept any form that was over 0.04 eV lower with no O–O or metal–metal bond. A wider search can still find lower ones. A sputtered or ALD film isn't made so, and its structure may differ.", "known_errors": "Against PySCF's r²SCAN with all electrons in 11 small molecules, the gradients at In, Ga and Zn were on average 10 to 12% too small with the usual potentials, and 2 to 4% with semicore ones, which free the next s and p shells. With either they were about 4% too small at O, and 3% too large at H. In four cells of amorphous InGaZnO₄, semicore potentials raised In's by 10%, Ga's by 9% and Zn's by 4%. No value here is corrected for that. In five defects' cells with the usual potentials, a cutoff of 600 eV or four k-points moved an element's in r²SCAN by under 1% on average. No larger cell was tried, and no second code has repeated a film.", "lab_check": "Against seven measured couplings of Zn, Ga and O in crystalline oxides and hydroxides, r²SCAN's median miss was 20%, which misses our bar of 15%, LAK's 20% and HSE06's 18%. r²SCAN's were 20 to 26% too small at three Ga, 43% at the one Zn, and up to 17% too large at three O. With semicore potentials, which we tried afterwards, its median miss was 18%. We found none at In or H, or in a film.", "series": "Quadrupole couplings: added H atoms in amorphous In–Ga oxide (In:Ga = 1:5)", "cell": {"name": "cell 2, site 98", "atoms_with_no_defect": "In12 Ga60 O108", "side_Å": 12.98, "film's_density_g/cm³": 5.5}, "charge": "+1", "hydrogen_is": "a hydroxyl", "atoms_within_4_Å_of_the_defect_or_described_below,_by_their_numbers_in_this_cell,_xyz_in_Å": "H 180: 0.00 0.00 0.00; O 77: -0.21 0.61 0.74; O 75: 0.52 -1.14 -1.26; Ga 36: 0.93 0.21 2.12; Ga 21: -0.10 0.02 -2.55; Ga 62: -1.79 1.90 0.42; Ga 67: -0.64 -2.52 -0.66; O 110: 0.61 -2.53 0.73; O 76: 2.39 -0.46 1.24; O 98: -2.71 0.24 0.28; O 120: -1.21 1.52 -2.11; Ga 26: 2.22 -1.82 -0.30; O 94: 1.34 1.44 -2.31; O 105: -0.39 3.12 -0.10; O 113: 2.46 2.27 0.25; O 72: -1.81 -1.05 -2.64; O 79: -2.46 -2.33 -0.48; Ga 66: -3.12 -0.69 -1.34; Ga 45: 0.87 3.11 1.27; Ga 42: 0.25 2.93 -1.87; O 107: 0.21 -1.01 3.34; O 169: 1.35 1.91 2.65; Ga 61: 3.21 1.18 -1.09; O 78: 3.33 -0.68 -1.35; Ga 70: 0.20 -2.70 2.50; O 134: -1.69 2.47 2.24", "about_this_form": ["A wider search in r²SCAN has since found a lower form at this site and charge."], "nuclei": [{"nucleus": "²H of atom 180", "is": "a hydroxyl's H", "neighbours_(and_how_many_O_each_metal_has)": "nearest O at 0.983 and 1.78 Å; its O has Ga at 1.83 Å (4 O), Ga at 2.07 Å (5 O)", "C_Q_MHz": {"r²SCAN": 0.233, "LAK": 0.232, "HSE06": 0.234}, "η": {"r²SCAN": 0.12, "LAK": 0.12, "HSE06": 0.12}}, {"nucleus": "¹⁷O of atom 77", "is": "a hydroxyl's O", "neighbours_(and_how_many_O_each_metal_has)": "Ga at 1.83 Å (4 O), Ga at 2.07 Å (5 O); H at 0.983 Å", "from_the_defect_Å": 0.98, "in_the_perfect_film": "Ga at 1.81 Å (4 O), Ga at 1.96 Å (5 O), Ga at 1.98 Å (5 O)", "moved_from_there_Å": 0.43, "in_the_perfect_film_in_r²SCAN": {"C_Q_MHz": -3.83, "η": 0.9}, "C_Q_MHz": {"r²SCAN": 7.23, "LAK": 7.04, "HSE06": 7.37}, "η": {"r²SCAN": 0.61, "LAK": 0.71, "HSE06": 0.59}}, {"nucleus": "⁷¹Ga of atom 45", "is": "the most changed metal within 4 Å", "neighbours": "O at 1.86, 1.87, 1.89, 2.07 and 2.21 Å; nearest metal Ga at 2.72 Å", "from_the_defect_Å": 3.47, "in_the_perfect_film": "O at 1.91, 1.95, 1.95, 1.96 and 1.98 Å; nearest metal Ga at 2.74 Å", "moved_from_there_Å": 0.47, "in_the_perfect_film_in_r²SCAN": {"C_Q_MHz": 25.2, "η": 0.28}, "C_Q_MHz": {"r²SCAN": 24.7, "LAK": 25.1, "HSE06": 25.6}, "η": {"r²SCAN": 0.75, "LAK": 0.74, "HSE06": 0.75}}], "other_atoms_within_4_Å": {"columns": "the atom (and its neighbours), its distance from the defect in Å, C_Q in MHz in the perfect film in r²SCAN, the same here in r²SCAN, LAK and HSE06, and η here in r²SCAN", "rows": ["O 75 (Ga3) 1.78 4.44 3.59 3.34 3.80 0.65", "Ga 36 (4 O) 2.33 -13.0 4.5 4.6 4.6 0.74", "Ga 21 (5 O) 2.55 -17.6 11.2 11.4 11.6 0.96", "Ga 62 (5 O) 2.64 14.9 -16.1 -16.4 -16.7 0.67", "Ga 67 (4 O) 2.68 20.9 19.1 19.2 19.8 0.73", "O 110 (Ga3) 2.70 4.81 5.20 4.87 5.38 0.42", "O 76 (Ga3) 2.73 5.65 5.68 5.43 5.81 0.28", "O 98 (Ga3) 2.74 7.00 7.52 7.19 7.66 0.26", "O 120 (Ga3) 2.87 3.70 3.40 3.24 3.52 0.78", "Ga 26 (6 O) 2.89 -4.3 -8.3 -8.4 -8.6 0.50", "O 94 (Ga4) 3.03 1.64 -1.57 -1.50 -1.66 0.74", "O 105 (Ga3) 3.15 4.26 5.53 5.22 5.69 0.33", "O 113 (Ga3) 3.36 4.84 5.20 4.98 5.32 0.61", "O 72 (Ga3) 3.37 3.68 3.92 3.78 4.03 0.50", "O 79 (InGa2) 3.43 5.74 5.51 5.21 5.66 0.75", "Ga 66 (5 O) 3.46 22.3 21.9 22.0 22.4 0.28", "Ga 42 (5 O) 3.49 9.0 9.4 9.6 9.8 0.59", "O 107 (Ga3) 3.50 6.45 6.58 6.15 6.78 0.12", "O 169 (Ga3) 3.54 4.63 5.44 5.16 5.58 0.30", "Ga 61 (5 O) 3.59 19.4 17.5 17.7 18.1 0.54", "O 78 (InGa2) 3.66 6.53 6.52 6.16 6.74 0.12", "Ga 70 (4 O) 3.69 12.8 -13.0 -13.0 -13.6 0.92", "O 134 (InGa2) 3.73 4.98 4.68 4.40 4.85 0.51"]}, "run_times": ["r²SCAN ground state, with core levels and field gradients, in VASP, 2 runs (180 to 181 atoms): 546 to 622 s each on 16 vCPUs (AMD EPYC, Intel Xeon).", "LAK ground state, with core levels and field gradients, in VASP (181 atoms): 1,047 s on 16 vCPUs (AMD EPYC).", "HSE06 ground state, with core levels and field gradients, in VASP (181 atoms): 3,619 s on 16 vCPUs (Intel Xeon)."]}